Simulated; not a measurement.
{"formula": "Cr3N2", "space_group": "I4/mmm", "property": "relaxed structure and formation energy", "method": {"name": "r²SCAN", "program": "dft", "known_error": "On magnetic metals in our tests, it missed measured formation enthalpies by 0.08 eV per atom and volumes by 2% on average. Its competing phases and elements may have used any of our builds. Put on one zero, their energies agreed within 0.13 meV per atom in nine of ten, but about one magnetic run in fifty ended in another state."}, "notes": ["A learned potential took the relaxation's first steps, and DFT finished it. No distortion of lower symmetry was looked for, except any that an order of spins or orbitals brings, so the crystal may be unstable against one.", "The hull is built from a list of measured and predicted phases of these elements, in the same method. Most of those were relaxed by a learned potential and then loosely by DFT, which in a few left the potential's cell as it was.", "In our tests the cohesive energies of 22 transition metals missed by 0.4 eV per atom on average, and a compound carries its elements' errors in proportion.", "The states at the Fermi level are averaged over about 0.1 eV.", "A label such as Cr1 counts that element's sites, in the structure's order.", "The formation energy is relative to antiferromagnetic bcc Cr and N₂ molecules.", "The relaxed crystal is itself among the listed phases, one from the Materials Project.", "r²SCAN can give a metal moments that are too large, or that the real one lacks, and can choose the wrong order.", "r²SCAN puts the magnetic metals Cr, Fe and Co too low in energy beside many of their compounds, so this crystal's energy above the hull may be too high."], "caution": "Some of these results are doubtful; see the notes after them.", "structure": {"cell": {"a": 2.926, "c": 11.628}, "sites": [["Cr", "2a", 0, 0, 0], ["Cr", "4e", 0, 0, 0.3431], ["N", "4e", 0, 0, 0.1688]], "relaxed_in": "r²SCAN", "before_relaxation": {"source": "a calculated one from the Alexandria database", "space_group": "I4/mmm", "cell": {"a": 2.848, "c": 11.61}, "sites": [["Cr", "2a", 0, 0, 0], ["Cr", "4e", 0, 0, 0.3471], ["N", "4e", 0, 0, 0.1678]]}}, "values": {"formation_energy_eV_per_atom": -0.607, "energy_above_hull_meV_per_atom": 83, "cohesive_energy_eV_per_atom": 4.61, "band_gap_eV": 0.0, "states_at_fermi_level_per_eV_per_atom": 0.1, "unenhanced_sommerfeld_coefficient_mJ_per_K2_per_mol_of_atoms": 0.25, "density_g_per_cm3": 6.14, "volume_Å3_per_atom": 9.95, "magnetic_order": "ferrimagnetic", "kind_of_order_is_decided_in_this_method": true, "net_moment_μB_per_formula_unit": 2.04, "dimensions_of_bonding": 3, "is_polar": false, "nearest_neighbours_Å": {"Cr–N": 1.96}, "neighbours": {"Cr1": "2 N at 1.96 Å (180° apart) and 12 Cr (8 at 2.76 and 4 at 2.93 Å)", "Cr2": "5 N (1 at 2.03 and 4 at 2.07 Å) and 12 Cr (4 at 2.76, 4 at 2.93 and 4 at 3.00 Å)", "N": "6 Cr (1 at 1.96, 1 at 2.03 and 4 at 2.07 Å)"}, "lowest_mixture_of_other_formulas": [{"formula": "CrN", "space_group": "Fm-3m", "share_of_atoms": 0.8, "formation_energy_eV_per_atom": -0.862, "structure_is_from": "the Materials Project"}, {"formula": "Cr", "share_of_atoms": 0.2}], "energy_above_that_mixture_meV_per_atom": 83}, "notes_on_the_results": {"notes": ["Through its 2 N, Cr1 shares corners with 10 Cr (Cr–N–Cr 86 to 180°). Through its 5 N, Cr2 shares edges with 8 Cr, and corners with 9 Cr (Cr–N–Cr 86 to 180°).", "Another structure of this formula, one from the Materials Project in space group R-3c, lies 149 meV per atom above the crystal.", "Not all of this formula's structures in our list were calculated, and another may lie nearer to the crystal in energy than the one that is 149 meV per atom higher.", "Its electrons could fill whole bands, but these overlap the next by at least 1.18 eV."]}, "run_times": {"relaxation_and_ground_state": ["The learned potential PET-OMat, first guess at the structure, which DFT may not use (5 atoms): 8 s on 4 vCPUs (Intel Xeon).", "r²SCAN single point (5 atoms, 243 k-points, spin-polarised): 41 s on 4 vCPUs (AMD EPYC).", "r²SCAN relaxation, 4 runs (spin-polarised): from 9 s (5 atoms, 1,125 k-points, 7 steps) to 27 s (10 atoms, 450 k-points, 12 steps) on 16 vCPUs (AMD EPYC), summing to 60 s.", "r²SCAN relaxation (5 atoms, 800 k-points, spin-polarised, 8 steps): 28 s on 4 vCPUs (AMD EPYC).", "r²SCAN single point, 12 runs: from 7 s (5 atoms, 1,125 k-points, light settings) to 17 s (10 atoms, 512 k-points, spin-polarised, light settings) on 4 vCPUs (AMD EPYC), summing to 2.5 min.", "r²SCAN single point, 4 runs (10 atoms, spin-polarised): from 8 s (576 k-points, light settings) to 13 s (972 k-points) on 16 vCPUs (AMD EPYC), summing to 39 s.", "r²SCAN single point with band energies (5 atoms, 1,728 k-points, bands at 351 k-points, spin-polarised): 9 s on 16 vCPUs (AMD EPYC).", "Together these used 44 vCPU-minutes."]}}